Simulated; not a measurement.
{"material": "amorphous SiO₂/largely crystalline HfO₂ with an oxide layer of Nd, at 3.6×10¹⁴ cations/cm²", "family": "thinner and thicker dipole layers between amorphous silica and largely crystalline hafnia", "design": {"dopant": "Nd", "codopant": null, "share": 50, "cations": 4}, "added_cations_1e14_per_cm2": {"Nd": 3.63}, "method": "Learned potentials made this structure. NEP89 quenched the two films, and PET-MAD relaxed them, and then, with every mass set to 25 u, melted the middle of the stack at 5000 K, held it at 3200 K for 4.5 ps, cooled it to 1400 K in 9 ps and then to 100 K, and relaxed it. r²SCAN in our DFT code at 500 eV (PAW, Γ point, dipole correction) then relaxed it for up to 12 steps, towards 0.12 eV/Å. Atoms tagged 0 stayed where the potentials put them, and those tagged 2 moved as one body. The undoped stacks' and crystalline oxides' values were calculated beforehand in our DFT code, with the same PAW files. A threshold shift is the vacuum step of a blank, which is the same stack with a layer of HfO₂, less this stack's. The learned potential is poor for open 4f shells, so it melted La in place of Nd, and only the DFT relaxation tells the two apart. There Nd is trivalent, with its 4f electrons held in the core, so their levels are left out of the gap. The blank's layer has as many cations as this one. What HSE06 adds to the blank is taken from a blank with eight. No cell was tested for whether bonds still join the silica to the hafnia.", "check_against_measurements": "At this dose the method failed its check. With La, Al and Y, mean shifts from the blank were 0.165 V off, where predicting no shift gives 0.166, though the three came out in the measured order. From the stack with no layer, which wasn't the check's zero, they were 0.05 V off. The measured values were interpolated or scaled from other doses, and the other elements and quantities are unchecked at this one. No measured shift was compared for Nd.", "limits": "There is no silicon channel, gate metal or fixed charge, and the layer was put at the interface by hand. The potentials have no explicit long-range electrostatics. PET-MAD's energies favour large dipoles more than r²SCAN's do, so it probably exaggerates differences between layers. The slab's free faces can set its gap. The melt's height is fixed by an assumed volume for each oxide, which the added thickness mostly repeats.", "note": "This is one small glass. Its step scatters from glass to glass by 0.6 to 1.2 V, depending on the layer, so only the mean of many is a prediction. A state's shares are as our DFT code divides it among the atoms, and another division would give other shares.", "caution": "Some of these results are doubtful; see the notes after them.", "zero_of_the_shifts": "The blank only adds HfO₂ to HfO₂, which should shift nothing, yet its vacuum step lies 0.21 ± 0.05 V from that of the stack with no layer, for an unknown cause. So the zero of these shifts is unsure by about that much, and those from the blank were mostly more negative than the measured ones.", "threshold_shift_of_all_cells_V": {"mean": -0.3, "standard_error": 0.073, "cells": 127, "mean_from_the_stack_with_no_layer": -0.086}, "r2SCAN": {"vacuum_step_hafnia_less_silica_eV": -0.826, "slab_gap_eV": 3.341, "highest_filled_state_shares": {"Si": 0.0, "O": 0.94, "Hf": 0.06, "Nd": 0.0}, "lowest_empty_state_shares": {"Si": 0.0, "O": 0.38, "Hf": 0.62, "Nd": 0.0}, "threshold_shift_V": -1.343, "largest_force_left_eV_per_angstrom": 0.056, "dopants": {"Nd": {"effective_coordination_number": 5.42, "oxygen_bond_angstrom": 2.411, "share_of_its_oxygens_on_Si": 0.5, "share_of_its_oxygens_on_Hf": 0.67}}, "Si_O_Si_bridges": 42, "oxygens_on_one_Si": 12, "O_O_bonds": 0}, "structure_from_the_learned_potentials": {"cell_angstrom": [10.5, 10.5, 28.0], "elements": "Si Si O O Si O Si O Si Si O O O O O O Si O O Si O O Si O O O O O Si O O O O Si O O Si Si O O Si O Si Si O O Si Si O O O O O O Si O O O O O O O Si O O Si O Si Si O O Si O O O O O O Hf O Hf O O O Hf O O O O O O O Hf O O Hf O O O Hf O Hf Hf Hf Hf O Hf O Hf Hf O Hf O O O O O Hf O O Hf Hf O O Hf Hf O O O O O O O O O Hf Hf O O O Hf O Hf Hf O Nd O Nd Nd O O O O Nd", "tags": "0101000011100001110111100100111111100110000111000101011000111001111011102221111221112111112212221111212212212112212121122121211112111222112111121111111111", "positions_angstrom": [[4.026, 0.804, 6.061], [9.077, 4.072, 10.675], [7.85, 9.579, 5.215], [6.717, 7.34, 10.04], [6.425, 9.243, 5.973], [7.815, 1.216, 8.429], [9.622, 6.257, 5.89], [5.628, 2.714, 8.708], [2.921, 7.08, 13.313], [2.774, 2.448, 10.588], [0.336, 7.756, 11.06], [0.784, 2.546, 5.37], [5.471, 4.987, 5.421], [0.204, 5.222, 5.19], [9.85, 6.064, 7.509], [4.642, 7.687, 8.421], [6.942, 2.11, 9.499], [3.145, 7.671, 10.47], [6.724, 6.075, 7.482], [5.885, 6.665, 8.801], [10.119, 4.449, 9.514], [3.478, 3.767, 10.01], [0.423, 2.728, 12.574], [9.876, 7.841, 5.543], [8.093, 5.905, 5.381], [1.771, 7.333, 14.442], [2.8, 4.302, 5.309], [1.184, 4.244, 7.383], [10.022, 3.979, 14.926], [6.475, 1.289, 10.842], [1.507, 6.144, 9.274], [1.894, 1.79, 9.402], [5.44, 3.056, 12.504], [4.689, 4.014, 8.983], [5.443, 5.3, 9.616], [3.598, 0.368, 7.594], [8.024, 10.09, 8.338], [1.687, 7.008, 10.665], [9.424, 5.464, 14.934], [4.524, 2.376, 5.905], [1.084, 0.961, 5.673], [5.212, 10.276, 5.589], [9.383, 9.387, 5.785], [6.685, 8.882, 10.66], [9.736, 2.839, 11.516], [3.881, 1.402, 11.055], [1.238, 4.073, 5.771], [2.177, 0.593, 8.383], [4.113, 4.438, 7.562], [5.163, 9.416, 10.249], [6.049, 7.687, 5.574], [2.066, 6.281, 12.13], [2.629, 0.649, 5.192], [7.94, 9.566, 9.852], [5.255, 1.568, 11.927], [6.734, 9.429, 7.575], [9.28, 9.691, 7.39], [1.032, 0.646, 7.261], [7.742, 3.43, 9.999], [4.964, 0.463, 13.118], [6.466, 4.772, 14.843], [10.432, 10.447, 5.092], [4.257, 4.004, 6.004], [6.97, 8.946, 12.234], [8.657, 5.239, 11.709], [3.866, 8.726, 9.51], [2.529, 9.688, 9.229], [0.467, 5.274, 8.403], [4.31, 9.645, 13.914], [0.567, 3.967, 13.643], [3.191, 10.204, 14.938], [6.55, 6.152, 5.888], [5.507, 9.744, 22.096], [7.973, 8.325, 20.754], [2.957, 9.868, 22.21], [5.456, 8.958, 14.785], [5.883, 6.78, 16.349], [0.224, 0.996, 20.154], [9.518, 0.818, 14.997], [10.48, 9.895, 22.253], [9.809, 1.321, 21.9], [3.727, 7.895, 17.394], [2.205, 10.304, 18.487], [7.525, 0.371, 15.396], [9.576, 4.658, 21.767], [0.122, 8.088, 20.113], [5.331, 10.294, 17.618], [9.012, 2.766, 14.651], [1.558, 5.632, 18.039], [0.956, 3.02, 18.662], [3.068, 6.525, 22.137], [7.997, 4.473, 20.583], [0.588, 1.06, 17.807], [0.572, 2.984, 22.046], [8.442, 6.351, 22.228], [6.728, 9.929, 20.527], [5.314, 8.469, 19.883], [10.369, 9.528, 17.81], [7.133, 6.969, 18.772], [2.757, 4.014, 17.557], [5.536, 1.269, 20.291], [4.748, 5.354, 15.518], [4.212, 8.207, 21.648], [1.902, 2.98, 20.521], [7.39, 9.039, 14.276], [2.725, 8.234, 20.234], [1.613, 9.931, 20.603], [0.35, 3.77, 16.325], [4.264, 1.021, 21.9], [7.162, 1.014, 17.385], [9.215, 1.377, 17.085], [9.634, 8.0, 21.805], [0.382, 6.411, 22.109], [3.697, 2.966, 19.046], [2.802, 4.772, 20.293], [4.598, 4.87, 17.507], [5.789, 1.711, 22.908], [6.31, 3.898, 18.361], [5.563, 2.309, 17.245], [8.659, 2.931, 22.609], [6.938, 6.299, 20.71], [10.2, 4.786, 18.004], [8.047, 0.841, 21.179], [9.392, 9.45, 14.085], [4.331, 4.908, 21.802], [3.946, 1.116, 18.385], [7.972, 4.616, 17.402], [9.607, 6.631, 17.432], [3.151, 4.056, 15.549], [3.488, 2.985, 21.971], [2.616, 1.893, 17.038], [7.411, 2.377, 18.946], [7.856, 8.321, 16.497], [5.56, 6.737, 22.084], [2.742, 1.116, 20.379], [1.695, 6.435, 20.539], [5.576, 8.243, 17.758], [5.533, 4.856, 20.104], [6.02, 4.264, 22.588], [0.065, 4.994, 20.063], [7.832, 6.247, 16.043], [7.739, 7.07, 14.074], [8.901, 8.341, 18.283], [6.849, 2.778, 21.669], [3.587, 8.544, 12.943], [10.065, 7.127, 13.112], [1.877, 2.837, 11.851], [2.559, 1.885, 14.707], [1.884, 8.657, 16.496], [0.449, 1.377, 13.438], [0.835, 0.535, 15.869], [4.205, 6.145, 13.708], [7.586, 9.909, 18.647], [6.427, 5.17, 12.554]]}, "structure_after_r2SCAN": {"cell_angstrom": [10.5, 10.5, 28.0], "elements": "Si Si O O Si O Si O Si Si O O O O O O Si O O Si O O Si O O O O O Si O O O O Si O O Si Si O O Si O Si Si O O Si Si O O O O O O Si O O O O O O O Si O O Si O Si Si O O Si O O O O O O Hf O Hf O O O Hf O O O O O O O Hf O O Hf O O O Hf O Hf Hf Hf Hf O Hf O Hf Hf O Hf O O O O O Hf O O Hf Hf O O Hf Hf O O O O O O O O O Hf Hf O O O Hf O Hf Hf O Nd O Nd Nd O O O O Nd", "tags": "0101000011100001110111100100111111100110000111000101011000111001111011102221111221112111112212221111212212212112212121122121211112111222112111121111111111", "positions_angstrom": [[4.026, 0.804, 6.061], [9.142, 3.931, 10.638], [7.85, 9.579, 5.215], [6.75, 7.302, 9.991], [6.425, 9.243, 5.973], [7.815, 1.216, 8.429], [9.622, 6.257, 5.89], [5.628, 2.714, 8.708], [2.932, 6.824, 13.19], [2.839, 2.365, 10.544], [0.325, 7.637, 11.048], [0.784, 2.546, 5.37], [5.471, 4.987, 5.421], [0.204, 5.222, 5.19], [9.85, 6.064, 7.509], [4.628, 7.652, 8.4], [6.924, 2.075, 9.504], [3.124, 7.65, 10.442], [6.724, 6.075, 7.482], [5.874, 6.643, 8.788], [10.13, 4.422, 9.486], [3.483, 3.739, 10.028], [0.455, 2.434, 12.421], [9.876, 7.841, 5.543], [8.093, 5.905, 5.381], [1.762, 7.024, 14.312], [2.8, 4.302, 5.309], [1.184, 4.244, 7.383], [9.982, 3.633, 14.732], [6.504, 1.184, 10.814], [1.542, 6.14, 9.199], [1.89, 1.811, 9.361], [5.405, 2.915, 12.412], [4.678, 4.002, 8.986], [5.443, 5.281, 9.623], [3.598, 0.368, 7.594], [8.024, 10.09, 8.338], [1.686, 6.945, 10.615], [9.409, 5.124, 14.762], [4.524, 2.376, 5.905], [1.084, 0.961, 5.673], [5.212, 10.276, 5.589], [9.383, 9.387, 5.785], [6.69, 8.832, 10.613], [9.842, 2.614, 11.296], [3.957, 1.281, 10.852], [1.238, 4.073, 5.771], [2.177, 0.593, 8.383], [4.113, 4.438, 7.562], [5.168, 9.362, 10.216], [6.049, 7.687, 5.574], [2.082, 6.078, 11.981], [2.629, 0.649, 5.192], [7.952, 9.538, 9.838], [5.237, 1.426, 11.86], [6.734, 9.429, 7.575], [9.28, 9.691, 7.39], [1.032, 0.646, 7.261], [7.722, 3.39, 10.043], [4.8, 0.321, 13.036], [6.492, 4.398, 14.639], [10.432, 10.447, 5.092], [4.257, 4.004, 6.004], [6.945, 8.862, 12.184], [8.776, 5.044, 11.74], [3.852, 8.698, 9.488], [2.525, 9.679, 9.213], [0.467, 5.274, 8.403], [4.302, 9.412, 13.825], [0.556, 3.66, 13.492], [3.186, 9.895, 14.886], [6.55, 6.152, 5.888], [5.481, 9.303, 21.838], [7.946, 7.884, 20.495], [2.931, 9.426, 21.951], [5.465, 8.72, 14.657], [5.84, 6.397, 16.071], [0.194, 0.557, 19.892], [9.509, 0.469, 14.775], [10.454, 9.454, 21.994], [9.782, 0.88, 21.641], [3.663, 7.476, 17.14], [2.185, 9.889, 18.219], [7.526, 0.03, 15.175], [9.549, 4.217, 21.508], [0.08, 7.65, 19.847], [5.33, 9.865, 17.432], [8.987, 2.417, 14.421], [1.525, 5.214, 17.828], [0.929, 2.602, 18.433], [3.042, 6.084, 21.879], [7.97, 4.032, 20.324], [0.562, 0.669, 17.577], [0.546, 2.543, 21.788], [8.415, 5.91, 21.969], [6.702, 9.488, 20.268], [5.289, 8.011, 19.638], [10.362, 9.093, 17.528], [7.09, 6.517, 18.498], [2.745, 3.616, 17.323], [5.51, 0.828, 20.032], [4.741, 4.928, 15.268], [4.185, 7.766, 21.389], [1.875, 2.539, 20.262], [7.401, 8.668, 14.184], [2.698, 7.793, 19.975], [1.587, 9.49, 20.345], [0.316, 3.363, 16.114], [4.237, 0.58, 21.642], [7.145, 0.603, 17.164], [9.204, 0.979, 16.862], [9.608, 7.559, 21.546], [0.355, 5.969, 21.85], [3.699, 2.549, 18.798], [2.776, 4.331, 20.034], [4.588, 4.469, 17.256], [5.763, 1.27, 22.65], [6.268, 3.473, 18.11], [5.532, 1.878, 16.988], [8.633, 2.489, 22.35], [6.911, 5.858, 20.451], [10.17, 4.373, 17.787], [8.021, 0.4, 20.92], [9.423, 9.045, 13.95], [4.305, 4.467, 21.543], [3.928, 0.706, 18.124], [7.936, 4.182, 17.16], [9.56, 6.209, 17.248], [3.141, 3.642, 15.31], [3.462, 2.544, 21.712], [2.578, 1.52, 16.814], [7.374, 1.96, 18.714], [7.851, 7.917, 16.268], [5.534, 6.296, 21.825], [2.715, 0.675, 20.12], [1.669, 5.994, 20.28], [5.493, 7.809, 17.51], [5.508, 4.411, 19.852], [5.994, 3.822, 22.33], [0.041, 4.557, 19.822], [7.794, 5.839, 15.856], [7.695, 6.703, 13.832], [8.896, 7.93, 18.073], [6.823, 2.337, 21.41], [3.576, 8.305, 12.868], [10.073, 6.844, 13.034], [1.986, 2.563, 11.876], [2.484, 1.522, 14.511], [1.842, 8.371, 16.267], [0.439, 1.048, 13.224], [0.818, 0.171, 15.631], [4.218, 5.877, 13.538], [7.609, 9.511, 18.415], [6.513, 4.981, 12.423]]}, "notes_on_the_results": {"known_limit": "Where our DFT code holds a lanthanide's 4f shell in the core, it uses pslibrary's PAW files with an added f projector. That projector was set by agreement with VASP, so a repeat in VASP isn't wholly independent. "}, "run_times": ["melt and quench of 2 cells with the learned potential PET-MAD, 64 runs (154 atoms): 2,499 to 5,071 s each on 4 vCPUs (AMD EPYC, Intel Xeon).", "r²SCAN relaxation in our DFT code, 127 runs (154 atoms): 107 to 627 s each on 16 vCPUs (AMD EPYC, Intel Xeon).", "HSE06 single point in our DFT code, 4 runs (154 atoms): 523 to 857 s each on 16 vCPUs (AMD EPYC, Intel Xeon)."]}